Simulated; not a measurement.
{"defect": "interstitial O", "place": "3.5 Å into the amorphous SiO₂ from interface 1, 4H-SiC(11-20) under SiO₂", "stack": "SiO₂ on 4H-SiC(11-20)", "series": ["interstitial O in a stack of SiO₂ on 4H-SiC(11-20), by its depth at interface 1, 4H-SiC(11-20) under SiO₂"], "model": "The clean cell has 247 atoms and is 10.7 × 10.1 Å in the plane. It repeats 15 Å of 4H-SiC and 11 Å of amorphous SiO₂, with no vacuum. In the plane the 4H-SiC has r²SCAN's lattice constant (a = 3.078 Å). The film is one small, fully bonded network of about 2.2 g/cm³, which stands in for the glass. Interface 1 has seven Si–O, four C–Si and three C–O bonds to the film. Interface 2 has seven Si–O, five C–Si and two C–O bonds to the film. The cell is one of 48 networks that were annealed by switching bonds under a model of springs, with four H atoms on chosen sorts of site. The learned potential PET-MAD relaxed the lowest, and r²SCAN chose among eight for a low energy, a clean gap, a small field in the channel and a usual density. The cell was aged until 47 anneals and pushes with PET-MAD proposed nothing that r²SCAN put 0.01 eV lower. r²SCAN then relaxed its atoms and its period. A real interface has many local structures, and this is only one.", "method": "Plane-wave PAW DFT in our DFT code, with waves that fade out about a cutoff of 510 eV and end at 561, the one k-point (¼, ¼, ¼) and 0.01 eV of Gaussian smearing. The meta-GGA r²SCAN and the screened hybrid HSE06 each relaxed all the atoms, at a fixed lattice. The learned potential PET-MAD, which knows no charge, relaxed 120 starts near this site and proposed 25 forms. Rough neutral single points, and then the relaxed states' orbitals, suggested which charges could be stable with the Fermi level between about -1.7 and 4.7 eV on HSE06's scale below. No charge past ±4 was tried, nor past ±2 in a cell that differs from the clean one only by an O atom or an added H. r²SCAN relaxed the likeliest forms, and some that were built by rule, with the charge +2, +1, 0, −1 or −2. In each charge that it held, it also relaxed any new form among the lowest two that another learned potential found from those forms and 32 or more distortions. That search had two rounds, whose starts and forms are counted together, repeats included. The second had more and other distortions, and handed up to twice as many forms to r²SCAN. In the end, in the model of the images, one Gaussian and its dipole were replaced, unless that gave a lower energy, by three Gaussian charges of either sign, at the defect's centre and 4 Å above and below it, which add up to its own and are fitted to the far atoms' potential. The forms were then ranked again. HSE06 relaxed the lowest of them and further starts, with the charge +2, +1, 0, −1 or −2. Each charge's lowest state was then solved again, in every functional, with a free spin and a search for lower electronic states. A charge counts only if it stays at the defect. Its periodic images are removed by this study's own solution of Komsa and Pasquarello's model, with a Gaussian charge and a fitted dipole between layers of calculated permittivity, lined up at the far atoms. As a check, HSE06 relaxed each state again in a cell of twice the area, without that search. A layer's band edges are calculated apart, in the same functional on a k-mesh, and lined up by the potential at its inner atoms. They are the bulk material's, and lack a thin layer's confinement, though a monolayer's are those of the lone sheet. A crystal's have r²SCAN's shift from spin–orbit coupling, which nothing else has, and a glass's lie in the tails of its bands. No energy has vibrations or temperature.", "known_errors": "Against 10 measured levels of dangling bonds at Si and SiC under SiO₂, HSE06 was 0.58 eV off on average (28% of the gap). That failed our check, as it did no better between like cases than predicting no change. On Si its +1/0 levels were on average 0.31 eV too low (28%), and its 0/−1 levels 0.13 eV too high (12%). On SiC those of a C adatom over a second-layer C, which may not be the measured centre, were 2.01 eV too high (62%). On the hollow site, which was tried afterwards, its +1/0 level was 0.43 eV too low (13%), and its 0/−1 level 0.92 eV too high (28%). Against 46 measured levels of main-group defects in bulk crystals, placed in the middle of such stacks' channels, HSE06 gave a value for 43, and was 0.13 eV off on average (7% of the gap). That missed our marks, but beat predicting no change between like cases. Against 24 measured levels of transition metals placed likewise, HSE06 was 0.18 eV off on average (13% of the gap). That passed our check. Against 9 measured levels in insulators, which are less surely assigned, HSE06 gave a value for 7, and was 0.54 eV off on average (8% of the insulator's calculated gap), mostly too low. That missed our marks, but beat predicting no change between like cases. Against 36 measured valence offsets at insulators, HSE06 was 0.73 eV off on average (36% of their size), mostly too low. That missed our marks, but beat predicting no change between like cases. HSE06's isotropic hyperfine couplings were a median of 22% from 9 measured ones. That missed our marks, but beat predicting no change between like cases. A 4×4 k-mesh moved r²SCAN's formation energies of seven defects by up to 0.03 eV (about 1%) in a stack on Si that is 12 Å wide, and a Si vacancy's by 0.18 eV (about 5%) in one of 11 Å. The search for forms had one round unless the method says two, and it can miss a lower one, above all in a glass. After one round, a harder search put some charge over 0.1 eV lower in r²SCAN in 18 of 70 random defects, by 0.55 eV on average (19% of those formation energies) and up to 1.3. After two, a third round did so in 8 of 50 others, by 0.47 eV on average (23% of those formation energies) and up to 1.0. A state with fewer than two unpaired electrons had our DFT code's light search for lower electronic states, and its standard one lowered none of 180 such states. In 139 defects, VASP's r²SCAN levels on the same structures differed by 0.02 eV on average (0.8% of the first layer's HSE06 gap).", "notes": ["In HSE06's charge −1 the added atom has displaced one of the stack's own, which leaves O245 as the interstitial. The place given is that one's, but the near atoms are centred on the added atom.", "A cell of twice the area moves HSE06's energy of charge 0 by -0.22 eV, so the values aren't converged to better than that.", "The defect may have further levels in its own layer's wider gap, since a charge whose orbital lies in the bands of 4H-SiC can't be kept on it here.", "In charge −2 it lies 4.5 Å into the amorphous SiO₂ from interface 2, 4H-SiC(11-20) under SiO₂.", "At a level outside the gap of 4H-SiC, one of the two charges would in time give its carrier to those bands. It stays at the defect here, since this thin cell's gap is wider or its own atoms hold it."], "conventions": "Edges, levels and orbitals count from each functional's own valence edge of 4H-SiC, where that layer comes nearest to the defect. A formation energy has the Fermi level there, and exchanges atoms with O₂ molecules. Atoms keep their numbers in the clean stack. The near atoms' places count from the defect's centre, with z across the layers. Each is at its periodic image nearest that, so a bond may cross the cell's edge. An IAO charge is an atom's charge in our DFT code's intrinsic atomic orbitals. A distortion includes any shift of whole layers against each other, which so small a cell can exaggerate.", "band_edges_eV": {"HSE06": {"4H-SiC": {"valence": 0.0, "conduction": 3.13}, "amorphous SiO₂": {"valence": -2.33, "conduction": 5.14}}, "HISS": {"4H-SiC": {"valence": 0.0, "conduction": 3.67}, "amorphous SiO₂": {"valence": -2.65, "conduction": 5.89}}, "TASK": {"4H-SiC": {"valence": 0.0, "conduction": 2.96}, "amorphous SiO₂": {"valence": -2.15, "conduction": 6.35}}, "r²SCAN": {"4H-SiC": {"valence": 0.0, "conduction": 2.6}, "amorphous SiO₂": {"valence": -1.92, "conduction": 4.44}}, "G₀W₀ from HSE06, in the bulk crystal, on HSE06's scale, with no like correction to the defect's levels": {"known_error": "G₀W₀'s edges aren't shown to be better than the hybrids'. It has no vertex terms or vibrations, its gap of Si is 1.41 eV, or 26% over the 1.12 measured at room temperature, and a start from r²SCAN made seven crystals' gaps 6 to 15% narrower.", "4H-SiC": {"valence": -0.68, "conduction": 3.01}}}, "lowest held charges as the Fermi level rises through the gap of 4H-SiC": {"HSE06": ["0", "−2"], "HISS": ["0", "−2"], "TASK": ["0", "−2"], "r²SCAN": ["0", "−2"]}, "charge_transition_levels": [{"charges": "+1/0", "eV": {"HSE06": -1.36, "HISS": -1.02, "TASK": -2.1, "r²SCAN": -1.81}, "against 4H-SiC": {"under the valence edge": ["HSE06", "HISS", "TASK", "r²SCAN"]}, "in_HSE06": {"both_charges_can_be_the_lowest": true, "mass_weighted_distortion_angstrom_root_u": 17.5, "note": "The two charges differ in their bonds, so the distortion and any relaxation energy include that rebonding, which may have a barrier.", "from the edges of 4H-SiC, eV": {"over_valence": -1.36, "under_conduction": 4.49}, "from the edges of amorphous SiO₂, eV": {"over_valence": 0.97, "under_conduction": 6.5}, "eV in a cell of twice the area": -1.59}}, {"charges": "0/−1", "eV": {"HSE06": 1.76, "HISS": 1.87, "TASK": 1.51, "r²SCAN": 1.15}, "against 4H-SiC": {"in the gap": ["HSE06", "HISS", "TASK", "r²SCAN"]}, "in_HSE06": {"both_charges_can_be_the_lowest": false, "mass_weighted_distortion_angstrom_root_u": 16.4, "note": "The two charges differ in their bonds, so the distortion and any relaxation energy include that rebonding, which may have a barrier.", "from the edges of 4H-SiC, eV": {"over_valence": 1.76, "under_conduction": 1.37}, "from the edges of amorphous SiO₂, eV": {"over_valence": 4.09, "under_conduction": 3.38}, "eV in a cell of twice the area": 1.97}}, {"charges": "0/−2", "eV": {"HSE06": 1.28, "HISS": 1.54, "TASK": 0.89, "r²SCAN": 0.75}, "against 4H-SiC": {"in the gap": ["HSE06", "HISS", "TASK", "r²SCAN"]}, "in_HSE06": {"both_charges_can_be_the_lowest": true, "mass_weighted_distortion_angstrom_root_u": 17.7, "note": "The two charges differ in their bonds, so the distortion and any relaxation energy include that rebonding, which may have a barrier.", "from the edges of 4H-SiC, eV": {"over_valence": 1.28, "under_conduction": 1.85}, "from the edges of amorphous SiO₂, eV": {"over_valence": 3.61, "under_conduction": 3.86}, "eV in a cell of twice the area": 1.36}}, {"charges": "−1/−2", "eV": {"HSE06": 0.81, "HISS": 1.22, "TASK": 0.27, "r²SCAN": 0.35}, "against 4H-SiC": {"in the gap": ["HSE06", "HISS", "TASK", "r²SCAN"]}, "in_HSE06": {"both_charges_can_be_the_lowest": false, "mass_weighted_distortion_angstrom_root_u": 9.7, "note": "The two charges differ in their bonds, so the distortion and any relaxation energy include that rebonding, which may have a barrier.", "from the edges of 4H-SiC, eV": {"over_valence": 0.81, "under_conduction": 2.33}, "from the edges of amorphous SiO₂, eV": {"over_valence": 3.14, "under_conduction": 4.33}, "eV in a cell of twice the area": 0.76}}], "U = E(q+1) + E(q−1) − 2E(q), in eV, by q": {"0": {"HSE06": 3.12, "HISS": 2.89, "TASK": 3.61, "r²SCAN": 2.96}, "−1": {"HSE06": -0.95, "HISS": -0.65, "TASK": -1.24, "r²SCAN": -0.8}}, "charge_states": [{"charge": "+1", "formation_energy_eV": {"HSE06": 2.92, "HISS": 2.63, "r²SCAN": 3.28}, "in_HSE06": {"net_spin_moment_mu_B": 1, "atoms": [{"atom": "O248", "bonds_angstrom": {"O245": 1.328, "Si187": 1.69}, "bond_angles_degrees": [104.6], "iao_charge": -0.36}, {"atom": "O245", "bonds_angstrom": {"O248": 1.328}, "iao_charge": -0.14, "iao_charge_in_the_clean_stack": -0.93}, {"atom": "Si187", "bonds_angstrom": {"O236": 1.594, "O219": 1.599, "O238": 1.607, "O248": 1.69}, "bond_angles_degrees": [105.2, 105.4, 107.5, 107.9, 114.9, 115.3], "iao_charge": 1.86, "iao_charge_in_the_clean_stack": 1.85}, {"atom": "Si190", "bonds_angstrom": {"O246": 1.586, "O232": 1.589, "O225": 1.603, "O200": 1.752}, "bond_angles_degrees": [99.1, 107.7, 107.9, 111.0, 113.3, 116.2], "iao_charge": 1.83, "iao_charge_in_the_clean_stack": 1.84}], "new_bonds_angstrom": {"Si187–O248": 1.69, "Si190–O200": 1.75, "O245–O248": 1.33}, "broken_bonds_angstrom": {"Si187–O245": 2.4, "Si190–O245": 3.72}, "largest_move_of_a_host_atom_angstrom": {"within 5 Å": 1.9, "beyond": 0.26}, "hirshfeld_spins": {"O245": 0.7, "O248": 0.26}, "hyperfine_couplings_MHz": [{"atom": "O245", "isotope": "O-17", "isotropic": -48.5, "principal_values": [-300.9, 77.0, 78.3]}, {"atom": "O248", "isotope": "O-17", "isotropic": -26.2, "principal_values": [-125.7, 21.6, 25.5]}, {"atom": "Si187", "isotope": "Si-29", "isotropic": 9.3, "principal_values": [8.0, 9.2, 10.6]}, {"atom": "O216", "isotope": "O-17", "isotropic": -2.0, "principal_values": [-3.4, -1.4, -1.3]}], "localised_orbitals": [{"eV": -1.43, "spin": "down", "filling": 1.0, "share_on_the_near_atoms": 0.93, "largest_shares": {"O245": 0.64, "O248": 0.23}}, {"eV": 2.31, "spin": "down", "filling": 0.0, "share_on_the_near_atoms": 0.98, "largest_shares": {"O245": 0.68, "O248": 0.26}}], "included_correction_for_periodic_images_eV": 0.28, "near_atoms_angstrom": {"O238": [-0.74, 0.07, 0.17], "Si172": [0.42, 0.36, 1.28], "O207": [1.9, 0.02, 0.73], "Si187": [-2.11, -0.74, -0.04], "O220": [0.33, 1.9, 1.71], "O237": [0.12, -0.45, 2.64], "O245": [-0.93, -2.75, 0.52], "O248": [-1.99, -2.09, 0.97], "O236": [-2.37, -1.26, -1.52], "Si167": [3.04, -1.02, 0.25], "O210": [0.22, 3.32, -0.44], "O191": [2.97, -1.11, -1.36], "O219": [-3.44, 0.02, 0.44], "O198": [1.79, 0.68, -2.9], "O230": [0.26, -1.87, -2.93], "Si184": [-0.04, 3.35, 1.14], "H161": [-0.94, 1.15, -3.4], "O223": [2.79, -2.37, 1.11], "O232": [-1.2, -1.88, 4.28], "O246": [-1.61, -4.07, 2.84], "Si190": [-2.13, -3.14, 4.02], "O225": [-3.67, -2.72, 3.96], "O200": [-1.86, -3.99, 5.53]}}, "change of HSE06's formation energy in a cell of twice the area, eV": 0.01}, {"charge": "0", "formation_energy_eV": {"HSE06": 1.56, "HISS": 1.61, "r²SCAN": 1.48}, "in_HSE06": {"net_spin_moment_mu_B": 0, "atoms": [{"atom": "O248", "bonds_angstrom": {"O238": 1.436, "Si172": 1.656}, "bond_angles_degrees": [106.4], "iao_charge": -0.49}, {"atom": "Si172", "bonds_angstrom": {"O237": 1.597, "O220": 1.597, "O207": 1.605, "O248": 1.656}, "bond_angles_degrees": [99.6, 103.1, 110.2, 111.7, 115.4, 117.6], "iao_charge": 1.86, "iao_charge_in_the_clean_stack": 1.86}, {"atom": "O238", "bonds_angstrom": {"O248": 1.436, "Si187": 1.648}, "bond_angles_degrees": [107.5], "iao_charge": -0.49, "iao_charge_in_the_clean_stack": -0.92}], "new_bonds_angstrom": {"Si172–O248": 1.66, "O238–O248": 1.44}, "broken_bonds_angstrom": {"Si172–O238": 2.48}, "largest_move_of_a_host_atom_angstrom": {"within 5 Å": 0.73, "beyond": 0.31}, "localised_orbitals": [{"eV": -2.31, "spin": "both", "filling": 1.0, "share_on_the_near_atoms": 0.55, "largest_shares": {"O248": 0.21, "O238": 0.2}}, {"eV": -1.66, "spin": "both", "filling": 1.0, "share_on_the_near_atoms": 0.52, "largest_shares": {"O238": 0.22, "O248": 0.22}}], "included_correction_for_periodic_images_eV": 0.0, "near_atoms_angstrom": {"O248": [0.0, 0.0, 0.0], "O238": [-1.28, 0.66, 0.01], "Si172": [0.8, 0.52, 1.36], "Si187": [-2.43, -0.51, 0.09], "O207": [2.31, 0.2, 0.91], "O220": [0.44, 2.03, 1.71], "O237": [0.44, -0.27, 2.7], "O245": [-2.15, -1.49, 1.33], "O236": [-2.62, -1.28, -1.33], "Si167": [3.12, -1.03, 0.23], "O191": [2.9, -1.06, -1.36], "O230": [0.25, -1.83, -2.91], "O210": [0.28, 3.42, -0.41], "O198": [1.78, 0.72, -2.9], "Si184": [-0.06, 3.45, 1.16], "H161": [-0.95, 1.18, -3.39], "O223": [2.7, -2.37, 1.02]}}, "change of HSE06's formation energy in a cell of twice the area, eV": -0.22, "higher_forms_without_the_electronic_search": {"r²SCAN": [{"eV_higher": 0.44, "net_spin_moment_mu_B": 0, "new_bonds_angstrom": {"Si190–O248": 1.65, "O245–O248": 1.48}, "broken_bonds_angstrom": {"Si190–O245": 2.54}}, {"eV_higher": 0.74, "net_spin_moment_mu_B": 0, "new_bonds_angstrom": {"Si172–O248": 1.64, "O237–O248": 1.47}, "broken_bonds_angstrom": {"Si172–O237": 2.42}}]}}, {"charge": "−1", "formation_energy_eV": {"HSE06": 3.32, "HISS": 3.47, "r²SCAN": 2.63}, "in_HSE06": {"net_spin_moment_mu_B": 1, "atoms": [{"atom": "O248", "bonds_angstrom": {"Si190": 1.575, "Si187": 1.733}, "bond_angles_degrees": [141.4], "iao_charge": -0.94}, {"atom": "O245", "bonds_angstrom": {"Si187": 1.656}, "iao_charge": -0.56, "iao_charge_in_the_clean_stack": -0.93}, {"atom": "Si190", "bonds_angstrom": {"O248": 1.575, "O246": 1.614, "O225": 1.635, "O232": 1.641}, "bond_angles_degrees": [107.5, 107.6, 108.1, 109.4, 111.7, 112.3], "iao_charge": 1.81, "iao_charge_in_the_clean_stack": 1.84}], "new_bonds_angstrom": {"Si187–O248": 1.73, "Si190–O248": 1.58}, "broken_bonds_angstrom": {"Si190–O245": 3.01}, "largest_move_of_a_host_atom_angstrom": {"within 5 Å": 1.69, "beyond": 0.4}, "hirshfeld_spins": {"O245": 0.83}, "hyperfine_couplings_MHz": [{"atom": "O245", "isotope": "O-17", "isotropic": -43.9, "principal_values": [-320.2, 92.7, 95.9]}, {"atom": "O236", "isotope": "O-17", "isotropic": -49.3, "principal_values": [-74.3, -36.9, -36.7]}, {"atom": "Si187", "isotope": "Si-29", "isotropic": 41.5, "principal_values": [39.7, 42.1, 42.8]}, {"atom": "O248", "isotope": "O-17", "isotropic": -6.5, "principal_values": [-24.6, 2.5, 2.6]}], "localised_orbitals": [{"eV": -0.86, "spin": "up", "filling": 1.0, "share_on_the_near_atoms": 0.81, "largest_shares": {"O245": 0.32, "O248": 0.28, "O238": 0.06, "O219": 0.05}}], "included_correction_for_periodic_images_eV": 0.24, "near_atoms_angstrom": {"O238": [-0.81, -0.12, 0.23], "Si172": [0.33, 0.29, 1.27], "O207": [1.79, 0.03, 0.63], "Si187": [-2.21, -1.03, 0.18], "O220": [0.2, 1.85, 1.65], "O237": [0.31, -0.42, 2.72], "O236": [-2.27, -1.09, -1.55], "Si167": [2.92, -1.03, 0.21], "O248": [-2.22, -1.24, 1.9], "O245": [-2.08, -2.67, 0.01], "O210": [0.24, 3.37, -0.43], "O191": [2.91, -1.15, -1.41], "O198": [1.79, 0.7, -2.92], "O230": [0.29, -1.84, -2.96], "Si184": [-0.07, 3.34, 1.16], "H161": [-0.94, 1.17, -3.41], "O223": [2.68, -2.41, 1.04], "Si190": [-2.25, -2.37, 3.01], "O232": [-1.24, -1.9, 4.22], "O246": [-1.72, -3.79, 2.45], "O225": [-3.76, -2.49, 3.62]}}, "change of HSE06's formation energy in a cell of twice the area, eV": -0.01, "higher_forms_without_the_electronic_search": {"r²SCAN": [{"eV_higher": 0.55, "net_spin_moment_mu_B": 1, "new_bonds_angstrom": {"Si180–O232": 1.9, "Si188–O248": 1.86, "Si190–O248": 1.61}, "broken_bonds_angstrom": {"Si190–O245": 2.44}}]}}, {"charge": "−2", "formation_energy_eV": {"HSE06": 4.13, "HISS": 4.69, "r²SCAN": 2.98}, "in_HSE06": {"net_spin_moment_mu_B": 0, "atoms": [{"atom": "O248", "bonds_angstrom": {"Si190": 1.574, "Si188": 1.745}, "bond_angles_degrees": [126.6], "iao_charge": -0.94}, {"atom": "Si190", "bonds_angstrom": {"O248": 1.574, "O246": 1.633, "O225": 1.637, "O245": 1.653}, "bond_angles_degrees": [99.5, 101.5, 109.7, 109.8, 110.5, 124.2], "iao_charge": 1.79, "iao_charge_in_the_clean_stack": 1.84}, {"atom": "O232", "bonds_angstrom": {"Si180": 1.656, "Si188": 1.671}, "bond_angles_degrees": [137.6], "iao_charge": -0.92, "iao_charge_in_the_clean_stack": -0.92}], "new_bonds_angstrom": {"Si180–O232": 1.66, "Si188–O248": 1.74, "Si190–O248": 1.57}, "broken_bonds_angstrom": {"Si190–O232": 2.68}, "largest_move_of_a_host_atom_angstrom": {"within 5 Å": 0.97, "beyond": 0.34}, "included_correction_for_periodic_images_eV": 0.66, "near_atoms_angstrom": {"O238": [-0.86, -0.37, 0.39], "Si172": [0.33, 0.14, 1.41], "O207": [1.77, -0.03, 0.63], "O220": [0.09, 1.73, 1.61], "Si187": [-2.38, -0.85, 0.12], "O237": [0.47, -0.54, 2.85], "O236": [-2.45, -1.23, -1.47], "Si167": [2.93, -1.05, 0.19], "O210": [0.28, 3.36, -0.39], "O191": [2.9, -1.15, -1.43], "Si184": [-0.11, 3.24, 1.19], "O230": [0.27, -1.84, -2.93], "O198": [1.8, 0.71, -2.92], "O248": [-1.84, -0.99, 2.88], "O245": [-2.88, -2.15, 0.92], "H161": [-0.93, 1.18, -3.4], "O223": [2.66, -2.44, 0.98], "Si188": [-0.65, -0.72, 4.13], "Si190": [-2.53, -2.36, 2.52], "O246": [-1.73, -3.79, 2.43], "O232": [-1.12, -2.18, 4.8], "O225": [-3.91, -2.53, 3.38], "Si180": [-1.43, -2.79, 6.31]}}, "change of HSE06's formation energy in a cell of twice the area, eV": -0.06, "higher_forms_without_the_electronic_search": {"r²SCAN": [{"eV_higher": 1.37, "net_spin_moment_mu_B": 0, "new_bonds_angstrom": {"Si172–O248": 1.79, "Si180–O225": 1.79, "Si190–O248": 1.6}, "broken_bonds_angstrom": {"Si190–O225": 3.9}}, {"eV_higher": 1.86, "net_spin_moment_mu_B": 0, "new_bonds_angstrom": {"Si172–O248": 1.71, "Si187–O248": 1.72}}]}}], "to_add_to_HSE06's_formation_energies_eV": {"with O from amorphous SiO₂ that is in equilibrium with the element Si": 4.29}, "charges_tried_and_not_held": {"HSE06": {"+2": "a hole lay in the stack's own filled states, wholly or in part"}, "r²SCAN": {"+2": "a hole lay in the stack's own filled states, wholly or in part"}}, "agreement_of_the_functionals": {"formation_energies_of_one_sign": "4 of 4"}, "run_times": ["r²SCAN relaxation in our DFT code, 27 runs (247 to 248 atoms): 31 to 638 s each on 16 vCPUs (AMD EPYC, AMD EPYC 9755, Intel Xeon).", "search of the defect's forms with the learned potential PET-MAD, 2 runs (248 atoms): 948 to 1,109 s each on 16 vCPUs (AMD EPYC).", "r²SCAN single point with a search for lower states in our DFT code, 8 runs (247 to 248 atoms): 78 to 833 s each on 16 vCPUs (AMD EPYC, AMD EPYC 9755, Intel Xeon, Intel Xeon Platinum 8488C).", "r²SCAN rough single points on the proposed forms in our DFT code, 7 runs (248 atoms): 24 to 144 s each on 16 vCPUs (AMD EPYC, AMD EPYC 9755, Intel Xeon).", "relaxations with a learned potential, and not DFT, 8 runs (248 atoms): 8 to 28 s each on one shared H100.", "r²SCAN relaxation in our DFT code, 4 runs (247 to 248 atoms): 11 to 16 s each on one H100.", "HSE06 relaxation in our DFT code, 6 runs (247 to 248 atoms): 183 to 1,458 s each on 16 vCPUs (AMD EPYC, Intel Xeon).", "HSE06 single point with a search for lower states in our DFT code (247 atoms): 29 s on one H200.", "HSE06 single point with a search for lower states in our DFT code, 4 runs (248 atoms): 998 to 1,480 s each on 16 vCPUs (AMD EPYC 9755, Intel Xeon, Intel Xeon 6975P-C).", "HISS single point with a search for lower states in our DFT code, 4 runs (248 atoms): 42 to 52 s each on one H100.", "HISS single point with a search for lower states in our DFT code (247 atoms): 47 s on one H200.", "TASK single point with a search for lower states in our DFT code, 4 runs (248 atoms): 10 to 12 s each on one H100.", "TASK single point with a search for lower states in our DFT code (247 atoms): 69 s on 16 vCPUs (AMD EPYC).", "HSE06 single point with a search for lower states in our DFT code (248 atoms): 52 s on one H100.", "HSE06 relaxation in our DFT code (494 atoms): 749 s on 32 vCPUs (AMD EPYC).", "HSE06 relaxation in our DFT code, 4 runs (495 atoms): 27 to 61 s each on one H100."]}